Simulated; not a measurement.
{"formula": "Li3Mo(PO4)2", "space_group": "C2/m", "property": "orbital make-up of the electronic states", "method": {"name": "r²SCAN+U (U = 2.7 eV on Mo), with Löwdin's projections of the states", "program": "our DFT code", "known_error": "In our tests on eleven compounds of Cr to Ni, VASP's U, which acts on other orbitals than our DFT code's, gave the d states 1 to 9 points more of the valence edge, in one made the lowest empty state another band's, and moved the d states' centre up by up to 0.4 eV and the anion's p down by up to 0.6 in the five where those were compared, while another choice of orbitals often changes a share by 10 to 60% of itself."}, "notes": ["Our DFT code projects the states on free atoms' orbitals, made orthogonal by Löwdin's method, and our own script averages over energy, so counts and shares are approximate.", "A shell's centre is the mean energy of the middle 80% of its filled states, over all its element's atoms, and its marks are the means around their 10% and 90% points. Its count includes its share of the bonds, so a formally empty shell has one too.", "What a shell has below the lowest energy that is counted, as in the 2s bands of N, O and F, is left out, so its count can be short.", "Energies are from the valence-band top, and states are counted down to −12 eV. A shell may have gaps between its marks, so its centre is a mean and needn't be a level. Weight in a distant band can pull a mark far out, and the centre too.", "The U lowers the filled states of the shell that it acts on and raises the empty ones, so these figures depend on its size.", "The shares of the highest filled and the lowest empty state are means over any states that are degenerate with them. Those within 0.3 eV can differ, since a flatter band nearby can outweigh that state.", "The rest of the states lies in shells that aren't named, such as most elements' outer s, or in no orbital, as between the atoms. Most metals' empty p shells aren't projected on, so their neighbours' counts and shares take in part of that weight.", "The remaining notes are on the crystal's structure and ground state.", "The gap in r²SCAN+U may be too narrow, but a U on Mo or W can also open a gap in a crystal that is really a metal.", "r²SCAN+U can choose the wrong magnetic order, or give one to a crystal that really has none."], "structure": {"cell": {"a": 8.315, "b": 5.509, "c": 6.153, "beta": 90.15}, "sites": [["Li", "2a", 0, 0, 0], ["Li", "4i", 0.3327, 0, 0.2198], ["Mo", "2c", 0, 0, 0.5], ["P", "4i", 0.3517, 0, 0.7382], ["O", "4i", 0.2425, 0, 0.9327], ["O", "4i", 0.2546, 0, 0.5242], ["O", "8j", 0.0325, 0.2761, 0.2585]], "relaxed_in": "r²SCAN+U (U = 2.7 eV on Mo)", "starting_structure": "a calculated one from the Alexandria database"}, "values": {"filled_shells": {"Mo 4d": {"electrons_per_atom": 4.0, "centre_eV": -2.53, "lower_mark_eV": -6.8, "upper_mark_eV": -0.1}, "P 3p": {"electrons_per_atom": 1.1, "centre_eV": -6.1, "lower_mark_eV": -7.0, "upper_mark_eV": -3.4}, "O 2p": {"electrons_per_atom": 5.1, "centre_eV": -3.83, "lower_mark_eV": -7.1, "upper_mark_eV": -1.6}}, "shares_within_0.3_eV_of_the_valence_band_top_percent": {"Mo 4d": 54, "O 2p": 43, "P 3p": 1, "the rest": 3}, "shares_within_0.3_eV_of_the_conduction_band_bottom_percent": {"Mo 4d": 84, "O 2p": 7, "P 3p": 2, "the rest": 6}, "shares_of_the_highest_filled_state_percent": {"Mo 4d": 49, "O 2p": 49, "the rest": 2}, "shares_of_the_lowest_empty_state_percent": {"Mo 4d": 82, "O 2p": 5, "P 3p": 4, "the rest": 9}}, "ground_state": {"method": "r²SCAN+U", "program": "our DFT code", "energy_above_hull_meV_per_atom": 11, "magnetic_order": "antiferromagnetic"}, "run_times": {"this_property": ["Our DFT code, r²SCAN+U single point with density of states (28 atoms, 96 k-points, 768-point k-mesh for the density of states, spin-polarised): 3.1 min on 16 vCPUs (Intel Xeon)."]}}